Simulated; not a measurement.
{"formula": "Pu2O(PO4)2", "space_group": "C222_1", "property": "magnetic ground state among collinear orders", "method": {"name": "r²SCAN+U (U = 1 eV on Pu)", "program": "dft", "known_error": "Our tests don't give its error for the magnetic order of a compound of Np or Pu, and it can choose the wrong order, or give one to a crystal that really has none."}, "notes": ["The moments are spins alone, and a site's is that within a sphere whose radius is about 0.4 of its atom's shortest bond.", "A label such as O1 counts that element's sites, in the structure's order.", "The values with spin–orbit coupling rest on a further run, with no atom moved and the spins started along c. All the others leave it out. A small change in an actinide's spin doesn't show that the coupling matters little.", "The moments on plutonium are the spins alone, without the orbital moment, which opposes the spin and is usually as large or larger. The real moments on plutonium, and their order, may be quite different, or they may vanish."], "caution": "Some of these results are doubtful; see the notes after them.", "structure": {"cell": {"a": 7.017, "b": 9.063, "c": 12.529}, "sites": [["Pu", "8c", 0.2414, 0.2069, 0.431], ["P", "8c", 0.2377, 0.3942, 0.6417], ["O", "4a", 0.745, 0, 0], ["O", "8c", 0.0735, 0.3091, 0.5846], ["O", "8c", 0.0874, 0.1684, 0.0804], ["O", "8c", 0.2168, 0.4404, 0.3743], ["O", "8c", 0.248, 0.3581, 0.7596]], "relaxed_in": "r²SCAN+U (U = 1 eV on Pu)", "starting_structure": "a guess, made by putting other elements into another crystal's structure, and relaxing or resizing it with learned potentials"}, "values": {"magnetic_order": "ferromagnetic", "kind_of_order_is_decided_in_this_method": false, "net_moment_μB_per_formula_unit": 8.0, "magnetisation_T": 0.47, "site_moments_μB": {"Pu": 3.42, "O1": -0.07}, "with_spin_orbit": {"sizes_of_spin_moments_μB": {"Pu": 3.26}, "net_spin_moment_μB_per_formula_unit": 7.7}, "without_it_on_the_same_k_points": {"sizes_of_spin_moments_μB": {"Pu": 3.42}, "net_spin_moment_μB_per_formula_unit": 8.0}, "list_of_orders": [{"order": "spins opposed in all of the Pu–Pu pairs at 3.99 Å, none at 4.13 Å and all at 5.66 Å", "energy_meV_per_magnetic_atom": -0.8}, {"order": "spins opposed in all of the Pu–Pu pairs at 3.99 Å, none at 4.13 Å and none at 5.66 Å", "energy_meV_per_magnetic_atom": -0.6}, {"order": "parallel spins", "energy_meV_per_magnetic_atom": 0}, {"order": "spins opposed in none of the Pu–Pu pairs at 3.99 Å, none at 4.13 Å and all at 5.66 Å", "energy_meV_per_magnetic_atom": 0.6}, {"order": "spins opposed in all of the Pu–Pu pairs at 3.99 Å, all at 4.13 Å and none at 5.66 Å", "energy_meV_per_magnetic_atom": 8.0}]}, "ground_state": {"method": "r²SCAN+U", "program": "dft", "energy_above_hull_meV_per_atom": 0}, "notes_on_the_results": {"notes": ["By their coarse meshes of k-points, the list's energies can be several meV off.", "The crystal's relaxation began in space group Cmce with 26 atoms in the primitive cell, and didn't keep that symmetry.", "The magnetic order is undecided, since the lowest states are too close to rank with confidence. One of them has opposed spins and no net moment, and the values are for another. The pairs that O bridges at over 140° are Pu–O–Pu at 4.13 Å (175°).", "No state is clearly lower than this one, of those found from 12 collinear starts. The list's distances and energies, per Pu, are from rougher runs with fewer k-points, on the structure relaxed from parallel spins. With the full k-points, and relaxed only where that promised a gain, the best other state lies 0.3 meV per Pu lower. That is so slight that parallel spins are shown by convention. The gap depends on the order: in r²SCAN+U and on the same k-points, another state, with opposed spins and no net moment, has a gap that is 0.11 eV wider. The list leaves out further states, from +4.3 up.", "The electrons with a U may settle in several states, and this is the lowest that a search found in this cell. The orbitals with a U have less symmetry than the starting structure, and the atoms were free to follow. An order of f orbitals can distort a crystal far more here than it really does. A run that starts from free atoms' orbitals, with high parallel spins, ends instead in another insulating state. That lies 54 meV per atom above the lowest state that a search of the orbitals finds, with both on a starting guess that a learned potential had relaxed and DFT hadn't."]}}